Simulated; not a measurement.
{"formula": "Na2CaIrCl8", "space_group": "P2/m", "property": "band gap", "method": {"name": "HSE06, without phonons or spin–orbit coupling", "program": "The DFT code (and the DFT code for the ground state's spin–orbit coupling)", "known_error": "In our one test on a magnet of a 4d or 5d metal HSE06's gap was about 2 eV wider than the measured one, and in 44 magnetic insulators of 3d metals it missed by 0.7 eV on average."}, "notes": ["Whether the gap is direct is judged in the zone of the magnetic cell, which is twice as large as the crystal's primitive cell and folds its bands.", "HSE06 with spin–orbit coupling isn't set up here for magnets.", "Spin–orbit coupling, which is left out, may change this gap.", "An atomic sphere holds only a third to three quarters of a 4d or 5d ion's spin.", "The remaining notes are on the crystal's structure and ground state.", "The ground state's two gaps alone don't show whether spin–orbit coupling has inverted the bands.", "The magnetic orders were compared without spin–orbit coupling, which is strong on Ir, and can change which is lowest.", "r²SCAN+rVV10 can choose the wrong magnetic order, or give one to a crystal that really has none."], "values": {"band_gap_eV": 1.3, "gap_type": "indirect, but nearly direct", "least_direct_gap_eV": 1.32, "band_gap_with_spin_orbit_eV": null, "sizes_of_the_largest_moments_within_atomic_spheres_μB": {"Ir": 0.57}}, "structure": {"cell": {"a": 5.931, "b": 7.94, "c": 6.291, "beta": 90.79}, "sites": [["Na", "2i", 0, 0.2515, 0], ["Ca", "1g", 0.5, 0, 0.5], ["Ir", "1h", 0.5, 0.5, 0.5], ["Cl", "2m", 0.232, 0, 0.1696], ["Cl", "2n", 0.2859, 0.5, 0.1899], ["Cl", "4o", 0.2693, 0.2895, 0.6406]], "relaxed_in": "r²SCAN+rVV10", "starting_structure": "a calculated one from the Alexandria database"}, "ground_state": {"method": "r²SCAN+rVV10", "program": "The DFT code, and the DFT code for spin–orbit coupling, in r²SCAN's locally collinear form", "energy_above_hull_meV_per_atom": 72, "band_gap_eV": 0.23, "band_gap_with_spin_orbit_eV": 0.5, "magnetic_order": "antiferromagnetic"}, "notes_on_the_results": {"notes": ["The remaining notes are on the crystal's structure and ground state.", "Spin–orbit coupling takes the ground state's largest spin moment from 0.49 to 0.05 μB.", "The two runs' gaps are 0.50 eV with the coupling and 0.24 eV without it. The gap with the coupling is given as it stands, so its difference from the ground state's own gap includes the change of PAW data. The spins' common axis was held where it started, and another may be lower in energy.", "With spin–orbit coupling, Ir's spin density can point many ways within each atom, and r²SCAN has no unique form for that. The run with it takes the locally collinear form, which follows the spin's direction at each point. The gap and Ir's spin can depend strongly on that choice, and on the code. The projected form, which is the DFT code's default and takes only the spin along one axis, tends to give narrower gaps, and the multicollinear form wider ones. None is known to be the most accurate."]}, "run_times": {"this_property": ["HSE06 single point with band energies, 2 runs (24 atoms, 16 k-points, spin-polarised): 61 s (bands at 4 k-points) and 67 s (bands at 5 k-points) on 32 vCPUs (Intel Xeon)."]}}